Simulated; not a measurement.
{"material": "amorphous SiO₂/largely crystalline HfO₂ with an oxide layer of 75% Ba and 25% Ag", "family": "dipole layers between amorphous silica and largely crystalline hafnia", "design": {"dopant": "Ba", "codopant": "Ag", "share": 25}, "added_cations_1e14_per_cm2": {"Ag": 1.81, "Ba": 5.44}, "method": "Learned potentials made this structure. NEP89 quenched the two films, and PET-MAD relaxed them, and then, with every mass set to 25 u, melted the middle of the stack at 5000 K, held it at 3200 K for 4.5 ps, cooled it to 1400 K in 9 ps and then to 100 K, and relaxed it. r²SCAN at 500 eV (PAW, Γ point, dipole correction) then relaxed it for up to 12 steps, towards 0.12 eV/Å. Atoms tagged 0 stayed where the potentials put them, and those tagged 2 moved as one body. The undoped stacks' and crystalline oxides' values were calculated beforehand in the DFT code, with the same PAW files. A threshold shift is the vacuum step of a blank, which is the same stack with a layer of HfO₂, less this stack's.", "check_against_measurements": "This method missed its check: for six elements, differences between mean shifts were 0.32 V off, where 0.25 was allowed and predicting no change gives 0.44. That supports a large change's direction, and not its size. The other quantities are unchecked. No measured shift was compared for Ag. No measured shift was compared for Ba.", "limits": "There is no silicon channel, gate metal or fixed charge, and the layer was put at the interface by hand. The potentials have no explicit long-range electrostatics. PET-MAD's energies favour large dipoles more than r²SCAN's do, so it probably exaggerates differences between layers. The slab's free faces can set its gap. The melt's height is fixed by an assumed volume for each oxide, which the added thickness mostly repeats.", "note": "This is one small glass. Its step scatters from glass to glass by 0.6 to 1.2 V, depending on the layer, so only the mean of many is a prediction. A state's shares are as the DFT code divides it among the atoms, and another division would give other shares.", "zero_of_the_shifts": "The blank only adds HfO₂ to HfO₂, which should shift nothing, yet its vacuum step lies 0.26 ± 0.05 V from that of the stack with no layer, for an unknown cause. So the zero of these shifts is unsure by about that much, and those from the blank were mostly more negative than the measured ones.", "threshold_shift_of_all_cells_V": {"mean": -1.365, "standard_error": 0.095, "cells": 126, "mean_from_the_stack_with_no_layer": -1.102}, "r2SCAN": {"vacuum_step_hafnia_less_silica_eV": 1.118, "slab_gap_eV": 2.942, "highest_filled_state_shares": {"O": 0.95, "Si": 0.0, "Hf": 0.04, "Ba": 0.01, "Ag": 0.01}, "lowest_empty_state_shares": {"O": 0.65, "Si": 0.23, "Hf": 0.01, "Ba": 0.06, "Ag": 0.05}, "threshold_shift_V": -2.487, "largest_force_left_eV_per_angstrom": 0.098, "dopants": {"Ag": {"effective_coordination_number": 3.07, "oxygen_bond_angstrom": 2.232, "share_of_its_oxygens_on_Si": 0.71, "share_of_its_oxygens_on_Hf": 0.71}, "Ba": {"effective_coordination_number": 4.9, "oxygen_bond_angstrom": 2.679, "share_of_its_oxygens_on_Si": 0.44, "share_of_its_oxygens_on_Hf": 0.66}}, "Si_O_Si_bridges": 42, "oxygens_on_one_Si": 12, "O_O_bonds": 0}, "structure_from_the_learned_potentials": {"cell_angstrom": [10.5, 10.5, 29.0], "elements": "O O Si O O O O Si Si O O Si O O O Si O O Si Si Si O O Si O O O Si O O Si Si O O O O O Si Si O O O Si Si O O Si O O Si O O O O O O O O O Si O Si Si O O O O Si Si O O Si Hf O O O Hf Hf O O O Hf O Hf O Hf Hf O O Hf Hf O O O O Hf O O O O Hf Hf O Hf Hf O O O O O O O O O Hf Hf Hf Hf O O O O O Hf O O Hf O O O O Hf O O O Hf Hf O O O Hf O O O O Ba Ba Ba Ba O Ag O Ba O Ba O O Ag O", "tags": "100010111010110001101101111100110011101101010001000101011110010100001000112212121111212222222122211212122112112211121222122111111112122211221221111111111111111", "positions_angstrom": [[1.504, 1.808, 12.412], [0.514, 7.755, 7.885], [7.578, 5.099, 5.923], [5.448, 2.96, 7.277], [8.152, 9.581, 10.098], [6.96, 9.418, 5.706], [10.349, 5.849, 12.279], [2.672, 6.516, 10.681], [2.611, 0.566, 9.367], [1.35, 4.02, 5.339], [4.502, 9.056, 12.511], [0.034, 3.964, 6.323], [1.364, 1.592, 9.737], [5.607, 9.246, 10.01], [3.249, 5.728, 5.569], [6.077, 6.374, 8.177], [7.47, 6.648, 5.349], [9.938, 5.879, 9.687], [0.552, 1.895, 11.139], [3.808, 7.034, 6.333], [4.218, 4.002, 11.236], [3.942, 2.687, 12.047], [5.039, 7.69, 5.504], [6.861, 1.178, 12.446], [2.94, 7.157, 15.323], [7.532, 2.428, 13.131], [2.987, 5.096, 11.447], [6.624, 5.811, 11.218], [6.71, 7.757, 7.61], [0.316, 5.029, 7.515], [6.762, 10.304, 9.645], [5.082, 8.307, 11.246], [4.504, 6.445, 7.707], [2.979, 3.756, 7.41], [0.645, 7.525, 13.997], [3.115, 0.016, 10.783], [10.23, 3.445, 10.938], [4.164, 3.02, 8.234], [9.702, 5.019, 11.059], [3.928, 4.852, 15.876], [4.05, 3.232, 5.086], [2.005, 6.14, 9.254], [5.555, 2.891, 5.671], [8.981, 9.927, 11.462], [9.461, 0.794, 8.517], [3.743, 1.508, 8.643], [9.966, 0.881, 6.988], [9.854, 0.788, 11.295], [0.534, 10.145, 6.675], [2.902, 4.169, 5.819], [2.411, 9.718, 8.414], [6.327, 6.002, 9.671], [6.595, 4.036, 5.159], [5.562, 4.764, 11.851], [0.008, 2.388, 6.711], [6.66, 1.132, 10.693], [6.351, 7.302, 11.817], [1.678, 7.464, 11.531], [9.816, 8.598, 11.907], [0.559, 6.25, 8.526], [9.084, 4.483, 5.757], [3.89, 6.376, 16.399], [1.488, 8.949, 7.329], [4.509, 3.803, 9.624], [8.576, 0.774, 6.177], [6.12, 1.372, 5.496], [6.996, 5.216, 7.458], [7.029, 0.372, 6.432], [0.332, 7.438, 12.44], [2.605, 8.134, 6.443], [6.599, 0.377, 8.056], [6.583, 7.89, 5.986], [6.411, 8.46, 17.225], [9.399, 3.959, 18.706], [6.538, 5.541, 23.906], [1.619, 0.293, 22.1], [0.438, 3.869, 19.88], [2.73, 9.04, 22.382], [8.789, 0.527, 17.821], [9.396, 3.791, 21.901], [3.183, 2.009, 20.355], [1.488, 7.624, 18.646], [8.137, 9.189, 20.287], [7.16, 3.982, 19.198], [4.096, 2.043, 23.87], [3.41, 0.721, 12.589], [0.144, 0.29, 23.487], [4.149, 0.294, 21.906], [9.345, 2.043, 23.861], [2.733, 2.043, 22.39], [7.98, 5.54, 22.378], [9.343, 5.546, 23.857], [6.54, 9.036, 23.906], [2.026, 8.995, 17.187], [1.287, 2.041, 23.914], [5.395, 0.287, 23.491], [4.147, 3.79, 21.906], [8.009, 5.655, 20.232], [5.419, 0.884, 13.169], [6.866, 3.788, 22.099], [4.385, 6.991, 19.805], [5.393, 7.288, 23.484], [2.827, 8.481, 19.958], [5.394, 3.789, 23.492], [7.982, 2.04, 22.383], [2.897, 5.536, 20.356], [0.041, 8.901, 19.244], [1.616, 3.791, 22.1], [5.442, 5.257, 19.62], [0.258, 6.196, 19.598], [9.394, 7.29, 21.895], [6.866, 0.289, 22.096], [5.413, 6.994, 16.316], [8.601, 6.032, 15.335], [9.419, 4.873, 16.86], [0.141, 3.791, 23.489], [9.284, 7.806, 15.968], [2.73, 5.542, 22.384], [1.286, 5.543, 23.908], [9.398, 0.294, 21.899], [0.225, 6.584, 16.914], [4.144, 7.288, 21.9], [6.539, 2.037, 23.91], [3.836, 3.783, 19.705], [8.303, 7.604, 17.803], [4.053, 7.298, 10.494], [9.179, 0.49, 19.67], [5.458, 2.869, 18.908], [2.669, 10.36, 14.248], [5.459, 10.18, 17.183], [5.75, 8.21, 19.106], [0.141, 7.29, 23.481], [10.267, 3.577, 15.754], [1.613, 7.291, 22.089], [4.096, 9.039, 23.856], [7.98, 9.04, 22.376], [1.817, 8.862, 15.241], [3.356, 6.626, 17.947], [6.864, 7.29, 22.089], [1.288, 9.038, 23.906], [9.074, 7.392, 19.741], [9.345, 9.041, 23.851], [4.095, 5.543, 23.861], [7.601, 8.841, 15.558], [1.997, 3.66, 18.712], [8.151, 2.745, 9.082], [6.377, 4.573, 14.917], [5.577, 0.436, 19.696], [1.99, 0.724, 18.541], [10.408, 9.439, 15.521], [5.302, 0.445, 15.289], [8.081, 5.08, 11.319], [9.032, 1.119, 15.428], [7.858, 10.322, 12.602], [1.664, 4.835, 14.502], [7.84, 2.015, 20.2], [0.191, 1.853, 19.904], [6.082, 8.641, 14.039], [7.429, 4.297, 17.238]]}, "structure_after_r2SCAN": {"cell_angstrom": [10.5, 10.5, 29.0], "elements": "O O Si O O O O Si Si O O Si O O O Si O O Si Si Si O O Si O O O Si O O Si Si O O O O O Si Si O O O Si Si O O Si O O Si O O O O O O O O O Si O Si Si O O O O Si Si O O Si Hf O O O Hf Hf O O O Hf O Hf O Hf Hf O O Hf Hf O O O O Hf O O O O Hf Hf O Hf Hf O O O O O O O O O Hf Hf Hf Hf O O O O O Hf O O Hf O O O O Hf O O O Hf Hf O O O Hf O O O O Ba Ba Ba Ba O Ag O Ba O Ba O O Ag O", "tags": "100010111010110001101101111100110011101101010001000101011110010100001000112212121111212222222122211212122112112211121222122111111112122211221221111111111111111", "positions_angstrom": [[1.562, 1.797, 12.365], [0.514, 7.755, 7.885], [7.578, 5.099, 5.923], [5.448, 2.96, 7.277], [8.212, 9.536, 10.04], [6.96, 9.418, 5.706], [10.482, 5.862, 12.23], [2.719, 6.557, 10.582], [2.618, 0.565, 9.365], [1.35, 4.02, 5.339], [4.548, 9.153, 12.466], [0.034, 3.964, 6.323], [1.374, 1.602, 9.69], [5.657, 9.253, 9.97], [3.249, 5.728, 5.569], [6.077, 6.374, 8.177], [7.47, 6.648, 5.349], [9.954, 5.876, 9.681], [0.594, 1.896, 11.114], [3.808, 7.034, 6.333], [4.258, 4.064, 11.205], [3.947, 2.775, 12.032], [5.039, 7.69, 5.504], [7.001, 1.23, 12.299], [3.419, 7.212, 14.989], [7.755, 2.513, 12.782], [3.031, 5.16, 11.381], [6.672, 5.861, 11.212], [6.71, 7.757, 7.61], [0.316, 5.029, 7.515], [6.828, 10.281, 9.605], [5.104, 8.359, 11.218], [4.504, 6.445, 7.707], [2.979, 3.756, 7.41], [0.896, 7.568, 13.864], [3.14, 0.025, 10.764], [10.265, 3.45, 10.91], [4.164, 3.02, 8.234], [9.755, 5.026, 11.077], [4.395, 4.902, 15.571], [4.05, 3.232, 5.086], [2.045, 6.134, 9.169], [5.555, 2.891, 5.671], [9.043, 9.903, 11.401], [9.461, 0.794, 8.517], [3.743, 1.508, 8.643], [9.966, 0.881, 6.988], [9.928, 0.754, 11.241], [0.534, 10.145, 6.675], [2.902, 4.169, 5.819], [2.411, 9.718, 8.414], [6.386, 6.005, 9.657], [6.595, 4.036, 5.159], [5.611, 4.797, 11.808], [0.008, 2.388, 6.711], [6.736, 1.131, 10.585], [6.369, 7.35, 11.781], [1.699, 7.541, 11.344], [9.851, 8.572, 11.877], [0.559, 6.25, 8.526], [9.084, 4.483, 5.757], [4.385, 6.437, 16.061], [1.488, 8.949, 7.329], [4.54, 3.826, 9.596], [8.576, 0.774, 6.177], [6.12, 1.372, 5.496], [6.996, 5.216, 7.458], [7.029, 0.372, 6.432], [0.438, 7.452, 12.355], [2.605, 8.134, 6.443], [6.599, 0.377, 8.056], [6.583, 7.89, 5.986], [6.977, 8.449, 16.905], [9.916, 3.939, 18.386], [7.101, 5.529, 23.547], [2.182, 0.281, 21.741], [0.963, 3.844, 19.55], [3.293, 9.028, 22.023], [9.166, 0.463, 17.528], [9.959, 3.779, 21.542], [3.719, 1.998, 19.98], [2.071, 7.639, 18.465], [8.67, 9.163, 19.934], [7.703, 3.928, 18.915], [4.659, 2.031, 23.511], [3.537, 0.792, 12.542], [0.707, 0.277, 23.128], [4.712, 0.281, 21.547], [9.908, 2.03, 23.502], [3.296, 2.03, 22.032], [8.543, 5.528, 22.019], [9.906, 5.533, 23.498], [7.103, 9.024, 23.548], [2.567, 8.983, 16.954], [1.85, 2.029, 23.555], [5.958, 0.275, 23.132], [4.71, 3.778, 21.548], [8.554, 5.641, 19.879], [5.566, 1.03, 13.025], [7.428, 3.776, 21.74], [4.979, 6.964, 19.482], [5.956, 7.276, 23.125], [3.41, 8.506, 19.684], [5.957, 3.777, 23.133], [8.545, 2.028, 22.025], [3.432, 5.557, 19.978], [0.578, 8.907, 18.946], [2.179, 3.779, 21.742], [5.991, 5.232, 19.318], [0.792, 6.188, 19.241], [9.957, 7.277, 21.536], [7.429, 0.277, 21.738], [5.918, 7.034, 15.938], [9.022, 5.975, 15.007], [9.869, 4.835, 16.543], [0.704, 3.778, 23.131], [9.79, 7.742, 15.626], [3.293, 5.53, 22.025], [1.849, 5.531, 23.549], [9.961, 0.282, 21.54], [0.716, 6.466, 16.51], [4.707, 7.276, 21.541], [7.102, 2.025, 23.551], [4.372, 3.772, 19.354], [8.839, 7.553, 17.465], [4.101, 7.343, 10.435], [9.743, 0.423, 19.334], [5.98, 2.853, 18.546], [2.955, 10.584, 14.281], [6.0, 10.156, 16.877], [6.322, 8.187, 18.77], [0.704, 7.278, 23.123], [10.674, 3.494, 15.458], [2.176, 7.279, 21.731], [4.659, 9.026, 23.498], [8.543, 9.027, 22.017], [2.25, 8.896, 15.068], [3.909, 6.683, 17.618], [7.427, 7.278, 21.73], [1.851, 9.025, 23.548], [9.599, 7.365, 19.402], [9.908, 9.029, 23.493], [4.658, 5.531, 23.503], [8.125, 8.823, 15.217], [2.519, 3.662, 18.354], [8.173, 2.788, 9.134], [6.825, 4.528, 14.702], [6.129, 0.416, 19.374], [2.547, 0.856, 18.07], [10.876, 9.472, 15.398], [5.674, 0.525, 15.094], [8.139, 5.16, 11.353], [9.422, 1.046, 15.188], [7.913, 10.337, 12.507], [2.069, 4.845, 14.366], [8.393, 1.996, 19.858], [0.736, 1.828, 19.499], [6.296, 8.613, 13.941], [7.9, 4.274, 16.955]]}, "run_times": ["melt and quench of 2 cells with the learned potential PET-MAD, 64 runs (159 atoms): 2,078 to 5,082 s each on 4 vCPUs (AMD EPYC, Intel Xeon).", "r²SCAN relaxation, 126 runs (159 atoms): 127 to 819 s each on 16 vCPUs (AMD EPYC, Intel Xeon).", "HSE06 single point, 4 runs (159 atoms): 568 to 1,014 s each on 16 vCPUs (AMD EPYC, Intel Xeon)."]}